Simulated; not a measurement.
{"formula": "MgBr2", "space_group": "P-3m1", "property": "relaxed structure and ground state", "method": {"name": "LDA", "program": "dft", "in_general": "The crystal is relaxed with density functional theory in a plane-wave PAW code, using LDA, the local density approximation, with spin. DFT starts from a learned potential's guess (PET-MAD or PET-OMat) where that lies near the starting structure, and from the starting structure too where the guess goes far. A few collinear magnetic orders are tried wherever a moment survives, and the relaxation keeps the starting symmetry unless such an order lowers it. All this is at 0 K, for perfectly ordered crystals, without zero-point energy, spin–orbit coupling, a Hubbard U or long-range dispersion forces.", "caveats": ["Its PAW files were made for PBE, and in tests two programs' LDA formation energies typically differed by 0.01 eV per atom, and by 0.02 in oxides."]}, "values": {"volume_Å3_per_atom": 24.98, "density_g_per_cm3": 4.08, "formation_energy_eV_per_atom": -1.52, "band_gap_eV": 4.15, "least_direct_gap_eV": 4.15, "magnetic_order": "none"}, "structure": {"cell": {"a": 3.764, "c": 6.11}, "sites": [["Mg", "1a", 0, 0, 0], ["Br", "2d", "1/3", "2/3", 0.2443]], "relaxed_in": "LDA", "starting_structure": "a calculated one from the Materials Project", "before_relaxation": {"space_group": "P-3m1", "cell": {"a": 3.857, "c": 6.402}, "sites": [["Mg", "1a", 0, 0, 0], ["Br", "2d", "1/3", "2/3", 0.2335]]}}, "measured": ["Measured at an unlisted temperature: a = 3.810 Å and c = 6.260 Å (Wyckoff, Crystal Structures, volume 1, 1963; COD 9009107). The relaxed volume is 4.7% smaller. Only the cell is compared, since that entry's coordinates are uncertain."], "notes_on_the_results": {"notes": ["Relaxed MgBr₂: space group P-3m1, 3 atoms in the primitive cell, 24.98 Å³ per atom, 4.08 g/cm³", "Neighbours: Mg has 6 Br at 2.64 Å [MgBr₆ octahedron]. Br has 3 Mg at 2.64 Å. The shortest Mg–Mg distance is 3.76 Å.", "The strongest bonds, judged by their lengths, form layers, and the shortest contact between those is Br–Br at 3.81 Å.", "Formation energy: −1.520 eV per atom, from hcp Mg (space group P6_3/mmc) and solid Br₂ (space group Cmce).", "Magnetism: no moments survive from a start with parallel spins.", "Band gap (LDA): 4.15 eV, direct, at Γ."]}, "run_times": {"this_calculation": ["LDA single point (3 atoms, 144 k-points, spin-polarised): 3 s on 4 vCPUs (AMD EPYC).", "LDA relaxation, 2 runs (3 atoms): 4 s (144 k-points, 7 steps) and 4 s (600 k-points, 4 steps) on 4 vCPUs (AMD EPYC).", "LDA single point with band energies, 2 runs (3 atoms, 144 k-points): 2 s (bands at 4 k-points) and 3 s (bands at 125 k-points) on 4 vCPUs (AMD EPYC).", "Together these used 64 vCPU-seconds."]}}